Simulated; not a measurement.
{"formula": "CsAcSeS", "space_group": "R3m", "property": "Bader charges", "method": {"name": "r²SCAN+rVV10, with Bader's analysis of the density", "program": "our DFT code", "known_error": "In our tests on over 100 crystals, our DFT code's and VASP's mean charges of an element differed by 0.01 e in the median, and by about 0.3 e at most, in perchlorates, where our DFT code's match a calculation with all the electrons."}, "notes": ["A Bader charge is not an oxidation state: in a salt it's usually smaller, and in an alloy it also counts how the atoms share the space.", "Our own script averages the atoms' charges, and gives any maximum of the density on a bond between two like atoms of a non-metal or metalloid to those atoms.", "The values leave out spin–orbit coupling.", "The remaining notes are on the crystal's structure and ground state.", "The gap in r²SCAN+rVV10 is typically 20 to 30% too narrow, by our tests.", "With spin–orbit coupling a gap in r²SCAN+rVV10 is usually too narrow, so it needn't be nearer the real one than the gap without."], "values": {"mean_charges_e": {"Cs": 0.78, "Ac": 2.04, "Se": -1.39, "S": -1.43}, "mean_basin_volumes_Å3": {"Cs": 39.5, "Ac": 25.6, "Se": 41.3, "S": 38.4}}, "structure": {"cell": {"a": 4.493, "c": 24.971}, "sites": [["Cs", "3a", 0, 0, 0], ["Ac", "3a", 0, 0, 0.1642], ["Se", "3a", 0, 0, 0.5674], ["S", "3a", 0, 0, 0.7696]], "relaxed_in": "r²SCAN+rVV10", "starting_structure": "a calculated one from the Alexandria database"}, "ground_state": {"method": "r²SCAN+rVV10", "program": "our DFT code", "energy_above_hull_meV_per_atom": 28, "magnetic_order": "none"}, "run_times": {"this_property": ["Our DFT code, r²SCAN+rVV10 single point with Bader charges (4 atoms, 338 k-points): 22 s on 4 vCPUs (Intel Xeon)."]}}